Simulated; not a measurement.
{"formula": "Pu(OH)2Br", "space_group": "P2_1/m", "property": "electric field gradients and quadrupole couplings", "method": {"name": "r²SCAN+U (U = 1 eV on Pu)", "program": "dft", "known_error": "In our tests on 74 crystals, none a known magnet or with a U, 83 quadrupole couplings lay typically 10% from the measured ones, but small ones can be far off, and in four salts with nearly degenerate d orbitals Fe's Mössbauer splittings were mostly 1.6 to 3 times too large."}, "notes": ["The gradients are for atoms at rest. Vzz is the tensor's principal value of largest size. A coupling is the size of eQVzz/h, for the isotope's tabulated quadrupole moment Q (Stone, IAEA, INDC(NDS)-0833, 2021). A site's number counts its element's sites in the structure's order.", "Spin–orbit coupling is left out, which can move the gradients at and beside Pu. In our tests it moved some heavy elements' by next to nothing, and Bi's in Bi₂Se₃ by over half.", "The gradients are those of the magnetic state, whose order, uneven filling of the orbitals or slight distortion can give a site a gradient or an asymmetry that the structure's symmetry forbids. Where it makes a site's atoms differ, the largest is given. An NQR line leaves out the hyperfine field of that order, which would split it.", "Our tests had no ²H. Where water or a CH₃, NH₃ or NH₄ group turns, a measured coupling is an average, and can be far smaller.", "The remaining notes are on the crystal's structure and ground state.", "With spin–orbit coupling a gap in r²SCAN+U is usually too narrow, so it needn't be nearer the real one than the gap without.", "r²SCAN+U can choose the wrong magnetic order, or give one to a crystal that really has none."], "caution": "The crystal's structure or ground state is in some doubt; see the notes after the results.", "structure": {"cell": {"a": 6.277, "b": 3.952, "c": 7.114, "beta": 113.06}, "sites": [["Pu", "2e", 0.1875, 0.25, 0.3727], ["O", "2e", 0.0722, 0.25, 0.6578], ["O", "2e", 0.6053, 0.25, 0.4302], ["H", "2e", 0.1961, 0.25, 0.7923], ["H", "2e", 0.6121, 0.25, 0.2968], ["Br", "2e", 0.733, 0.25, 0.9432]], "relaxed_in": "r²SCAN+U (U = 1 eV on Pu)", "starting_structure": "a calculated one, made by putting other elements into a structure from the Materials Project or the Crystallography Open Database and relaxing it with the learned potential PET-OMat"}, "values": {"sites": {"Pu": {"Vzz_1e21_V_per_m2": null}, "O1": {"Vzz_1e21_V_per_m2": 11.0, "asymmetry": 0.12, "isotope": "17O", "quadrupole_coupling_size_MHz": 6.82, "highest_NQR_line_MHz": 2.04}, "O2": {"Vzz_1e21_V_per_m2": 12.2, "asymmetry": 0.0, "isotope": "17O", "quadrupole_coupling_size_MHz": 7.54, "highest_NQR_line_MHz": 2.26}, "H1": {"Vzz_1e21_V_per_m2": 4.17, "asymmetry": 0.0, "isotope": "2H", "quadrupole_coupling_size_MHz": 0.288, "highest_NQR_line_MHz": 0.217}, "H2": {"Vzz_1e21_V_per_m2": 4.28, "asymmetry": 0.01, "isotope": "2H", "quadrupole_coupling_size_MHz": 0.296, "highest_NQR_line_MHz": 0.222}, "Br": {"Vzz_1e21_V_per_m2": 6.96, "asymmetry": 0.51, "Vzz_axis": "at 48° to the line to its nearest atom, an H", "isotope": "79Br", "quadrupole_coupling_size_MHz": 51.9, "highest_NQR_line_MHz": 27.1}}}, "ground_state": {"method": "r²SCAN+U", "program": "dft", "energy_above_hull_meV_per_atom": 0, "magnetic_order": "antiferromagnetic"}, "notes_on_the_results": {"notes": ["In 10²¹ V/m², Vzz comes out as +27.4 (asymmetry 0.60) at Pu. That isn't given as a value, since the f shell may be partly filled, and this calculation can't be relied on for which of its orbitals are filled.", "By Löwdin's projections, Br's p orbital along the axis of Vzz holds 1.76 electrons, and the two across it 1.83 each on average. These counts move charge from anions to cations, so they compare only between sites with like neighbours, and to about 0.03 electron. In our tests an imbalance of under 0.2 electron followed the gradient poorly.", "The remaining notes are on the crystal's structure and ground state.", "The ground state's moments on plutonium are the spins alone, without the orbital moments that spin–orbit coupling brings. The real moments on plutonium, and their order, may be quite different, or they may vanish.", "The electrons with a U may settle in several states, and this is the lowest that a search found in this cell."]}, "run_times": {"this_property": ["r²SCAN+U single point with electric field gradients (24 atoms, 120 k-points, spin-polarised): 53 s on 16 vCPUs (Intel Xeon).", "r²SCAN+U single point (24 atoms, 120 k-points, spin-polarised): 83 s on 16 vCPUs (Intel Xeon).", "Together these used 36 vCPU-minutes."]}}